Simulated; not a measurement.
{"material": "GaAs₀.₈₇₅P₀.₁₂₅/MgS₀.₉₃₇₅Te₀.₀₆₂₅ on Ge(110)", "family": "junctions between semiconductors of different families", "design": {"substrate": "Ge", "face": "110", "first": "GaAs0.875P0.125", "second": "MgS0.9375Te0.0625"}, "junction": "GaAs₀.₈₇₅P₀.₁₂₅/MgS₀.₉₃₇₅Te₀.₀₆₂₅ on Ge(110)", "substrate": "Ge", "face": "110", "method": "VASP. Each layer is strained to the substrate's lattice and relaxed in r²SCAN+rVV10. Its band edges are HSE06's, plus the shift that spin–orbit coupling gives the valence edge in r²SCAN. A superlattice of the two, relaxed in r²SCAN, lines them up. An alloy's conduction edge is the centre of its lowest unfolded valley. Its valence edge comes from the centre of its cell's three top levels, split again by the standard three-band formula, with its parents' calculated splitting under this strain and the cell's own strength of spin–orbit coupling.", "check_against_measurements": {"summary": "Against 14 measured junctions between families, the barrier for holes missed by 0.38 eV on average and by up to 0.75. Ten have germanium or its tin alloy as one side, six of them from one laboratory, and all ten steps came out too large in size. Only two join a III–V to a II–VI, and both came out about 0.2 eV too small. The other two, with silicon and copper chloride, came out 0.6 eV too small, and silicon-rich layers were left out of these rules after that was seen. Ten were measured on (001), where the offset depends on the interface's make-up, and all were calculated on (110). Barriers for electrons missed by 0.34 on average, their changes were no better than predicting none, and the gaps weren't scored.", "properties": {"barrier for holes": {"bar": "missed, with values 0.38 eV off on average against a bar of 0.34, though its error in a change is 0.17 where predicting no change has 0.49", "least_change_taken_as_resolved": "0.65 eV"}}, "failed": {"barrier for electrons": "an error in a change of 0.34 eV, against a bar of 0.17 and 0.33 for predicting no change"}}, "limits": "The atoms are at rest and the interfaces abrupt. Each layer is taken as coherent and uniform, whether or not it could be grown so. This method's gaps are mostly too small, by up to about 0.3 eV in cubic III–V compounds, 0.5 in cubic II–VI ones and 0.9 in ZnO, so it can close a narrow gap that is really open. Real interfaces between families mix and dope each other, which is left out. Against the centre of the top levels in cells of 256 atoms, in r²SCAN without spin–orbit coupling, an alloy's valence edge was mostly within 0.04 eV, but up to 0.12 too low in alloys of very unlike anions, whose highest, partly localised level lay up to 0.18 above it. The small cell also mixes the valleys, so the conduction edge can lie 0.3 eV above the cell's lowest level, and is then uncertain by about 0.1.", "definition": "A barrier is the step in energy that a carrier meets in passing from the first layer into the second, as the mean of the superlattice's two interfaces. For electrons it is the second layer's conduction edge less the first's, and for holes the first layer's valence edge less the second's.", "barriers_eV": {"HSE06": {"electrons": 0.451, "holes": 1.845}, "HSE06 with spin–orbit coupling": {"electrons": 0.451, "holes": 1.797}}, "alignment_as_calculated": "of type I, with both carriers in the first layer, though its smaller barrier is near enough to zero for the method's error to change the type", "first_layer": {"material": "GaAs0.875P0.125", "cell": "one special quasirandom structure of 32 atoms", "unstrained_a_by_Vegards_law_A": 5.624, "mean_strain_in_plane_percent": 0.46, "strain_along_growth_axis_percent": -0.27, "mean_tensile_stress_in_plane_GPa": 0.8, "mean_bond_lengths_A": {"Ga–As": 2.449, "Ga–P": 2.386}, "band_gap_eV": {"HSE06": 1.474, "HSE06 with spin–orbit coupling": 1.388}, "HSE06_valleys_above_conduction_edge_eV": {"Γ": [0.0], "L": [0.27, 0.27, 0.34, 0.34], "Δ": [0.53, 0.53, 0.55], "X": [0.56, 0.56, 0.57]}, "splitting_of_top_two_valence_bands_from_its_parents_under_this_strain_eV": 0.035, "small_cells_own_highest_level_above_the_valence_edge_eV": 0.003, "structure_before_relaxing": {"cell_A": [[7.99, 0.0, 0.0], [0.0, 11.3, 0.0], [0.0, 0.0, 7.932]], "symbols": ["Ga", "As", "Ga", "As", "Ga", "As", "Ga", "As", "Ga", "As", "Ga", "As", "Ga", "As", "Ga", "As", "Ga", "As", "Ga", "As", "Ga", "P", "Ga", "As", "Ga", "As", "Ga", "As", "Ga", "As", "Ga", "P"], "positions_A": [[0.0, 0.0, 0.991], [0.0, 1.412, 2.974], [1.998, 2.825, 2.974], [1.998, 4.238, 0.991], [0.0, 0.0, 4.957], [0.0, 1.412, 6.94], [1.998, 2.825, 6.94], [1.998, 4.238, 4.957], [0.0, 5.65, 0.991], [0.0, 7.062, 2.974], [1.998, 8.475, 2.974], [1.998, 9.888, 0.991], [0.0, 5.65, 4.957], [0.0, 7.062, 6.94], [1.998, 8.475, 6.94], [1.998, 9.888, 4.957], [3.995, 0.0, 0.991], [3.995, 1.412, 2.974], [5.993, 2.825, 2.974], [5.993, 4.238, 0.991], [3.995, 0.0, 4.957], [3.995, 1.412, 6.94], [5.993, 2.825, 6.94], [5.993, 4.238, 4.957], [3.995, 5.65, 0.991], [3.995, 7.062, 2.974], [5.993, 8.475, 2.974], [5.993, 9.888, 0.991], [3.995, 5.65, 4.957], [3.995, 7.062, 6.94], [5.993, 8.475, 6.94], [5.993, 9.888, 4.957]]}, "structure_after_relaxing": {"cell_A": [[7.99, 0.0, 0.0], [0.0, 11.3, 0.0], [0.0, 0.0, 7.932]], "symbols": ["Ga", "As", "Ga", "As", "Ga", "As", "Ga", "As", "Ga", "As", "Ga", "As", "Ga", "As", "Ga", "As", "Ga", "As", "Ga", "As", "Ga", "P", "Ga", "As", "Ga", "As", "Ga", "As", "Ga", "As", "Ga", "P"], "positions_A": [[-0.002, -0.002, 0.988], [-0.008, 1.403, 2.983], [2.0, 2.81, 2.982], [2.006, 4.227, 0.983], [-0.047, -0.039, 4.961], [-0.007, 1.407, 6.933], [2.045, 2.773, 6.933], [2.005, 4.227, 4.966], [-0.006, 5.647, 0.984], [-0.007, 7.076, 2.982], [2.004, 8.485, 2.977], [2.006, 9.903, 0.984], [0.0, 5.636, 4.966], [-0.008, 7.077, 6.934], [1.997, 8.474, 6.937], [2.004, 9.906, 4.965], [3.998, 0.034, 0.948], [4.003, 1.401, 2.982], [5.99, 2.821, 2.974], [5.985, 4.229, 0.983], [4.04, -0.003, 5.001], [4.004, 1.4, 6.933], [5.947, 2.784, 6.941], [5.985, 4.228, 4.965], [4.002, 5.658, 0.992], [4.003, 7.079, 2.982], [5.986, 8.52, 3.02], [5.985, 9.901, 0.985], [3.995, 5.648, 4.957], [4.003, 7.078, 6.933], [5.993, 8.511, 6.898], [5.985, 9.901, 4.966]]}}, "second_layer": {"material": "MgS0.9375Te0.0625", "cell": "one special quasirandom structure of 32 atoms", "unstrained_a_by_Vegards_law_A": 5.697, "mean_strain_in_plane_percent": -0.82, "strain_along_growth_axis_percent": 0.98, "mean_tensile_stress_in_plane_GPa": -0.7, "mean_bond_lengths_A": {"Mg–S": 2.448, "Mg–Te": 2.688}, "band_gap_eV": {"HSE06": 3.769, "HSE06 with spin–orbit coupling": 3.636}, "HSE06_valleys_above_conduction_edge_eV": {"Γ": [0.0], "X": [0.33, 0.33, 0.3], "Δ": [0.53, 0.53, 0.5], "L": [1.71, 1.71, 1.62, 1.62]}, "splitting_of_top_two_valence_bands_from_its_parents_under_this_strain_eV": 0.061, "small_cells_own_highest_level_above_the_valence_edge_eV": 0.09, "structure_before_relaxing": {"cell_A": [[7.99, 0.0, 0.0], [0.0, 11.3, 0.0], [0.0, 0.0, 8.097]], "symbols": ["Mg", "S", "Mg", "S", "Mg", "S", "Mg", "S", "Mg", "S", "Mg", "S", "Mg", "S", "Mg", "S", "Mg", "S", "Mg", "S", "Mg", "S", "Mg", "S", "Mg", "S", "Mg", "S", "Mg", "S", "Mg", "Te"], "positions_A": [[0.0, 0.0, 1.012], [0.0, 1.412, 3.036], [1.998, 2.825, 3.036], [1.998, 4.238, 1.012], [0.0, 0.0, 5.061], [0.0, 1.412, 7.085], [1.998, 2.825, 7.085], [1.998, 4.238, 5.061], [0.0, 5.65, 1.012], [0.0, 7.062, 3.036], [1.998, 8.475, 3.036], [1.998, 9.888, 1.012], [0.0, 5.65, 5.061], [0.0, 7.062, 7.085], [1.998, 8.475, 7.085], [1.998, 9.888, 5.061], [3.995, 0.0, 1.012], [3.995, 1.412, 3.036], [5.993, 2.825, 3.036], [5.993, 4.238, 1.012], [3.995, 0.0, 5.061], [3.995, 1.412, 7.085], [5.993, 2.825, 7.085], [5.993, 4.238, 5.061], [3.995, 5.65, 1.012], [3.995, 7.062, 3.036], [5.993, 8.475, 3.036], [5.993, 9.888, 1.012], [3.995, 5.65, 5.061], [3.995, 7.062, 7.085], [5.993, 8.475, 7.085], [5.993, 9.888, 5.061]]}, "structure_after_relaxing": {"cell_A": [[7.99, 0.0, 0.0], [0.0, 11.3, 0.0], [0.0, 0.0, 8.136]], "symbols": ["Mg", "S", "Mg", "S", "Mg", "S", "Mg", "S", "Mg", "S", "Mg", "S", "Mg", "S", "Mg", "S", "Mg", "S", "Mg", "S", "Mg", "S", "Mg", "S", "Mg", "S", "Mg", "S", "Mg", "S", "Mg", "Te"], "positions_A": [[0.003, 0.02, 1.017], [0.019, 1.458, 3.013], [1.998, 2.87, 3.029], [1.998, 4.224, 1.018], [0.159, 0.177, 5.085], [0.019, 1.458, 7.157], [1.997, 2.87, 7.142], [1.998, 4.209, 5.085], [0.013, 5.615, 1.017], [0.04, 6.995, 3.031], [1.998, 8.497, 3.049], [1.998, 9.885, 1.017], [0.001, 5.631, 5.085], [0.04, 6.995, 7.139], [1.998, 8.497, 7.12], [1.998, 9.888, 5.085], [3.992, 0.02, 1.017], [3.976, 1.458, 3.013], [5.993, 2.849, 3.05], [5.993, 4.225, 1.017], [3.836, 0.178, 5.085], [3.976, 1.458, 7.157], [5.993, 2.849, 7.12], [5.993, 4.219, 5.085], [3.982, 5.615, 1.017], [3.955, 6.995, 3.031], [5.993, 8.329, 2.884], [5.993, 9.886, 1.017], [3.994, 5.631, 5.085], [3.955, 6.995, 7.139], [5.993, 8.329, 7.286], [5.993, 9.875, 5.085]]}}, "superlattice_before_relaxing": {"cell_A": [[7.99, 0.0, 0.0], [0.0, 11.3, 0.0], [0.0, 0.0, 32.136]], "symbols": ["Ga", "As", "Ga", "As", "Ga", "As", "Ga", "As", "Ga", "As", "Ga", "As", "Ga", "As", "Ga", "As", "Ga", "As", "Ga", "As", "Ga", "P", "Ga", "As", "Ga", "As", "Ga", "As", "Ga", "As", "Ga", "P", "Ga", "As", "Ga", "As", "Ga", "As", "Ga", "As", "Ga", "As", "Ga", "As", "Ga", "As", "Ga", "As", "Ga", "As", "Ga", "As", "Ga", "P", "Ga", "As", "Ga", "As", "Ga", "As", "Ga", "As", "Ga", "P", "Mg", "S", "Mg", "S", "Mg", "S", "Mg", "S", "Mg", "S", "Mg", "S", "Mg", "S", "Mg", "S", "Mg", "S", "Mg", "S", "Mg", "S", "Mg", "S", "Mg", "S", "Mg", "S", "Mg", "S", "Mg", "Te", "Mg", "S", "Mg", "S", "Mg", "S", "Mg", "S", "Mg", "S", "Mg", "S", "Mg", "S", "Mg", "S", "Mg", "S", "Mg", "S", "Mg", "S", "Mg", "S", "Mg", "S", "Mg", "S", "Mg", "S", "Mg", "Te"], "positions_A": [[7.988, 11.298, 0.988], [7.982, 1.403, 2.983], [2.0, 2.81, 2.982], [2.006, 4.227, 0.983], [7.943, 11.261, 4.961], [7.983, 1.407, 6.933], [2.045, 2.773, 6.933], [2.005, 4.227, 4.966], [7.984, 5.647, 0.984], [7.983, 7.076, 2.982], [2.004, 8.485, 2.977], [2.006, 9.903, 0.984], [0.0, 5.636, 4.966], [7.982, 7.077, 6.934], [1.997, 8.474, 6.937], [2.004, 9.906, 4.965], [3.998, 0.034, 0.948], [4.003, 1.401, 2.982], [5.99, 2.821, 2.974], [5.985, 4.229, 0.983], [4.04, 11.297, 5.001], [4.004, 1.4, 6.933], [5.947, 2.784, 6.941], [5.985, 4.228, 4.965], [4.002, 5.658, 0.992], [4.003, 7.079, 2.982], [5.986, 8.52, 3.02], [5.985, 9.901, 0.985], [3.995, 5.648, 4.957], [4.003, 7.078, 6.933], [5.993, 8.511, 6.898], [5.985, 9.901, 4.966], [7.988, 11.298, 8.921], [7.982, 1.403, 10.915], [2.0, 2.81, 10.915], [2.006, 4.227, 8.916], [7.943, 11.261, 12.894], [7.983, 1.407, 14.865], [2.045, 2.773, 14.865], [2.005, 4.227, 12.898], [7.984, 5.647, 8.916], [7.983, 7.076, 10.915], [2.004, 8.485, 10.91], [2.006, 9.903, 8.916], [0.0, 5.636, 12.898], [7.982, 7.077, 14.866], [1.997, 8.474, 14.87], [2.004, 9.906, 12.897], [3.998, 0.034, 8.88], [4.003, 1.401, 10.915], [5.99, 2.821, 10.906], [5.985, 4.229, 8.915], [4.04, 11.297, 12.933], [4.004, 1.4, 14.865], [5.947, 2.784, 14.873], [5.985, 4.228, 12.898], [4.002, 5.658, 8.924], [4.003, 7.079, 10.914], [5.986, 8.52, 10.952], [5.985, 9.901, 8.918], [3.995, 5.648, 12.889], [4.003, 7.078, 14.866], [5.993, 8.511, 14.83], [5.985, 9.901, 12.899], [0.003, 0.02, 16.882], [0.019, 1.458, 18.877], [1.998, 2.87, 18.894], [1.998, 4.224, 16.882], [0.159, 0.177, 20.95], [0.019, 1.458, 23.022], [1.997, 2.87, 23.007], [1.998, 4.209, 20.95], [0.013, 5.615, 16.882], [0.04, 6.995, 18.896], [1.998, 8.497, 18.914], [1.998, 9.885, 16.882], [0.001, 5.631, 20.949], [0.04, 6.995, 23.003], [1.998, 8.497, 22.985], [1.998, 9.888, 20.95], [3.992, 0.02, 16.882], [3.976, 1.458, 18.878], [5.993, 2.849, 18.915], [5.993, 4.225, 16.882], [3.836, 0.178, 20.95], [3.976, 1.458, 23.022], [5.993, 2.849, 22.985], [5.993, 4.219, 20.95], [3.982, 5.615, 16.882], [3.955, 6.995, 18.896], [5.993, 8.329, 18.749], [5.993, 9.886, 16.882], [3.994, 5.631, 20.95], [3.955, 6.995, 23.003], [5.993, 8.329, 23.15], [5.993, 9.875, 20.95], [0.003, 0.02, 25.017], [0.019, 1.458, 27.013], [1.998, 2.87, 27.03], [1.998, 4.224, 25.018], [0.159, 0.177, 29.085], [0.019, 1.458, 31.157], [1.997, 2.87, 31.143], [1.998, 4.209, 29.086], [0.013, 5.615, 25.017], [0.04, 6.995, 27.031], [1.998, 8.497, 27.05], [1.998, 9.885, 25.017], [0.001, 5.631, 29.085], [0.04, 6.995, 31.139], [1.998, 8.497, 31.121], [1.998, 9.888, 29.085], [3.992, 0.02, 25.018], [3.976, 1.458, 27.013], [5.993, 2.849, 27.051], [5.993, 4.225, 25.018], [3.836, 0.178, 29.085], [3.976, 1.458, 31.158], [5.993, 2.849, 31.12], [5.993, 4.219, 29.085], [3.982, 5.615, 25.017], [3.955, 6.995, 27.031], [5.993, 8.329, 26.884], [5.993, 9.886, 25.017], [3.994, 5.631, 29.085], [3.955, 6.995, 31.139], [5.993, 8.329, 31.286], [5.993, 9.875, 29.085]]}, "superlattice_after_relaxing": {"cell_A": [[7.99, 0.0, 0.0], [0.0, 11.3, 0.0], [0.0, 0.0, 32.136]], "symbols": ["Ga", "As", "Ga", "As", "Ga", "As", "Ga", "As", "Ga", "As", "Ga", "As", "Ga", "As", "Ga", "As", "Ga", "As", "Ga", "As", "Ga", "P", "Ga", "As", "Ga", "As", "Ga", "As", "Ga", "As", "Ga", "P", "Ga", "As", "Ga", "As", "Ga", "As", "Ga", "As", "Ga", "As", "Ga", "As", "Ga", "As", "Ga", "As", "Ga", "As", "Ga", "As", "Ga", "P", "Ga", "As", "Ga", "As", "Ga", "As", "Ga", "As", "Ga", "P", "Mg", "S", "Mg", "S", "Mg", "S", "Mg", "S", "Mg", "S", "Mg", "S", "Mg", "S", "Mg", "S", "Mg", "S", "Mg", "S", "Mg", "S", "Mg", "S", "Mg", "S", "Mg", "S", "Mg", "S", "Mg", "Te", "Mg", "S", "Mg", "S", "Mg", "S", "Mg", "S", "Mg", "S", "Mg", "S", "Mg", "S", "Mg", "S", "Mg", "S", "Mg", "S", "Mg", "S", "Mg", "S", "Mg", "S", "Mg", "S", "Mg", "S", "Mg", "Te"], "positions_A": [[7.997, 11.362, 1.026], [7.98, 1.556, 2.959], [1.999, 2.962, 3.005], [1.996, 4.336, 1.007], [7.944, 11.415, 4.955], [7.985, 1.561, 6.934], [2.046, 2.93, 6.958], [2.006, 4.378, 4.988], [7.995, 5.71, 1.074], [7.976, 7.253, 2.982], [2.0, 8.656, 2.972], [1.996, 9.977, 0.92], [-0.0, 5.788, 4.958], [7.983, 7.228, 6.936], [1.997, 8.629, 6.955], [2.006, 10.06, 4.975], [3.988, 0.059, 1.037], [4.005, 1.556, 2.977], [5.991, 2.989, 2.963], [5.994, 4.337, 0.938], [4.04, 11.457, 5.007], [4.001, 1.556, 6.943], [5.946, 2.938, 6.958], [5.983, 4.376, 4.973], [3.99, 5.704, 1.063], [4.009, 7.254, 2.963], [5.988, 8.712, 3.073], [5.994, 9.988, 1.003], [3.994, 5.805, 4.942], [4.002, 7.227, 6.934], [5.992, 8.661, 6.933], [5.983, 10.062, 5.018], [7.989, 11.455, 8.931], [7.984, 1.557, 10.931], [1.999, 2.969, 10.951], [2.004, 4.379, 8.945], [7.943, 11.428, 12.919], [7.982, 1.475, 14.942], [2.038, 2.804, 14.805], [2.003, 4.389, 12.943], [7.984, 5.799, 8.924], [7.983, 7.225, 10.925], [2.003, 8.636, 10.954], [2.005, 10.052, 8.947], [0.002, 5.814, 12.928], [7.972, 7.187, 14.935], [1.998, 8.539, 14.86], [2.003, 10.064, 12.953], [3.996, 0.187, 8.891], [4.001, 1.558, 10.923], [5.991, 2.98, 10.95], [5.985, 4.38, 8.943], [4.041, 11.46, 12.942], [4.008, 1.498, 14.894], [5.957, 2.833, 14.845], [5.989, 4.393, 12.955], [4.0, 5.81, 8.933], [4.002, 7.226, 10.929], [5.986, 8.669, 10.971], [5.985, 10.056, 8.945], [3.994, 5.819, 12.924], [4.014, 7.186, 14.935], [5.992, 8.59, 14.752], [5.985, 10.065, 12.907], [0.006, -0.112, 16.978], [0.032, 1.341, 18.952], [2.001, 2.758, 18.885], [2.008, 4.082, 16.825], [0.155, 0.016, 20.981], [0.02, 1.319, 23.03], [1.998, 2.737, 22.981], [1.998, 4.096, 20.942], [0.008, 5.492, 16.889], [0.041, 6.84, 18.919], [2.001, 8.321, 18.924], [2.01, 9.77, 16.926], [-0.002, 5.51, 20.969], [0.038, 6.868, 23.008], [1.998, 8.347, 22.969], [1.998, 9.737, 20.943], [3.988, -0.056, 16.895], [3.966, 1.336, 18.921], [5.991, 2.695, 18.935], [5.982, 4.081, 16.893], [3.843, 0.016, 20.959], [3.975, 1.315, 23.017], [5.992, 2.702, 22.971], [5.993, 4.093, 20.952], [3.987, 5.509, 16.901], [3.955, 6.842, 18.933], [5.99, 8.147, 18.643], [5.979, 9.787, 16.811], [3.998, 5.508, 20.976], [3.959, 6.869, 23.012], [5.993, 8.2, 23.098], [5.995, 9.708, 20.859], [0.005, -0.136, 25.009], [0.02, 1.312, 26.998], [1.998, 2.728, 26.987], [1.998, 4.087, 24.987], [0.152, 0.007, 29.06], [0.026, 1.339, 31.122], [1.996, 2.791, 31.095], [1.998, 4.086, 29.017], [0.019, 5.473, 25.004], [0.038, 6.856, 27.009], [1.998, 8.337, 26.987], [1.998, 9.743, 24.982], [-0.001, 5.494, 29.058], [0.045, 6.87, 31.12], [1.997, 8.378, 31.029], [1.998, 9.743, 28.989], [3.99, -0.134, 25.004], [3.975, 1.31, 26.999], [5.992, 2.696, 26.995], [5.992, 4.094, 24.986], [3.843, 0.009, 29.065], [3.969, 1.339, 31.135], [5.995, 2.734, 31.045], [5.992, 4.088, 29.003], [3.976, 5.474, 25.005], [3.957, 6.857, 27.009], [5.993, 8.184, 26.846], [5.992, 9.742, 24.977], [3.996, 5.494, 29.056], [3.95, 6.87, 31.116], [5.993, 8.191, 31.297], [5.992, 9.706, 29.06]]}, "run_times": ["r²SCAN+rVV10 relaxation of a strained layer in VASP, 2 runs (32 atoms): 1,802 to 3,824 s each on 16 vCPUs (AMD EPYC).", "r²SCAN and HSE06 levels of a strained layer in VASP, 2 runs (32 atoms): 763 to 2,080 s each on 16 vCPUs (AMD EPYC, Intel Xeon).", "r²SCAN levels of a strained layer, without and with spin–orbit coupling, in VASP, 2 runs (32 atoms): 473 to 796 s each on 16 vCPUs (AMD EPYC).", "r²SCAN relaxation of the superlattice in VASP (128 atoms): 4,310 s on 60 vCPUs (AMD EPYC)."]}